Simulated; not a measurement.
{"formula": "BaZnP2O7", "space_group": "P-1", "property": "point defect", "of": {"defect": "Zn vacancy"}, "method": {"name": "HSE06 supercell at one k-point, with the atoms held where r²SCAN left them after a search in PBEsol, and corrected for its size", "program": "VASP 6.6.1, with our DFT code for the band gap and the permittivities, and pydefect 0.10.1 for the correction", "known_error": "This sort of defect wasn't checked systematically, but donors' levels deeper than 0.1 eV were 0.3 eV from measured ones on average, and anion vacancies' 0.5 eV; it binds localised holes less deeply than our study in r²SCAN, by up to 2 eV in the widest gaps."}, "notes": ["Charges from +4 to −2 were calculated, in a supercell of 88 atoms whose images lie 10.3 Å apart. There, at one mean-value k-point, away from Γ, VASP relaxed 48 defect structures with PBEsol, and then, with r²SCAN, the best at each charge that the defect held. A relaxation stops, often at its first step in the second functional, once it is predicted to gain under 4 meV more in the first or 8 meV in the second, and that gain is counted. One that runs out of steps may have up to 50 meV left. The size correction (after Kumagai and Oba) uses a static permittivity of 7.0 to 10.5 by axis.", "Only the nearest neighbours are listed, so longer bonds may be left out.", "The remaining notes are on the crystal's structure and ground state.", "The gap in r²SCAN is typically 20 to 30% too narrow, by our tests."], "caution": "Some of these results are doubtful; see the notes after them.", "values": {"host_band_gap_eV": 6.51, "stable_charges": [2, 0, -1, -2], "further_charges_may_be_stable": true, "transition_levels": [{"charges": "+2/0", "above_valence_band_eV": 1.03, "below_conduction_band_eV": 5.48}, {"charges": "0/-1", "above_valence_band_eV": 1.47, "below_conduction_band_eV": 5.04}, {"charges": "-1/-2", "above_valence_band_eV": 1.66, "below_conduction_band_eV": 4.85}]}, "structure": {"cell": {"a": 5.311, "b": 7.357, "c": 7.595, "alpha": 102.57, "beta": 92.5, "gamma": 94.11}, "sites": [["Ba", "2i", 0.2018, 0.2765, 0.4317], ["Zn", "2i", 0.2007, 0.1119, 0.8946], ["P", "2i", 0.2972, 0.7689, 0.2855], ["P", "2i", 0.2949, 0.6887, 0.8998], ["O", "2i", 0.0677, 0.8857, 0.2974], ["O", "2i", 0.1112, 0.8447, 0.9061], ["O", "2i", 0.2153, 0.5218, 0.7534], ["O", "2i", 0.2702, 0.6275, 0.0901], ["O", "2i", 0.2951, 0.6521, 0.426], ["O", "2i", 0.4315, 0.2311, 0.1031], ["O", "2i", 0.4559, 0.1087, 0.7033]], "relaxed_in": "r²SCAN", "starting_structure": "a measured one from the Crystallography Open Database"}, "ground_state": {"method": "r²SCAN", "program": "our DFT code", "energy_above_hull_meV_per_atom": 0, "magnetic_order": "none"}, "notes_on_the_results": {"notes": ["VASP then ran HSE06 on five of the defect's structures and on the perfect cell, with the atoms held. Those are the states that were stable in r²SCAN or might become so, and the hybrid hasn't tested any other charge. The valence-band top is the perfect cell's highest level, moved by r²SCAN's step from its k-point to the true top, and the gap of 6.5 eV is HSE06's by our DFT code.", "As the Fermi level rises through the gap, the defect's charge goes from +2 to 0, then −1, then −2. (+2/0) lies 1.03 eV above the valence-band top and 5.48 eV below the conduction-band bottom. It takes more than one electron at once, but there the charge +1 lies 0.09 eV higher, so near that a negative U isn't shown. (0/−1) lies 1.47 eV above the valence-band top and 5.04 eV below the conduction-band bottom. (−1/−2) lies 1.66 eV above the valence-band top and 4.85 eV below the conduction-band bottom.", "Counting from the valence-band top, the study from r²SCAN's energies, in the same gap, has (+2/−1) unsettled at 0.79 eV; (−1/−2) at 2.62 eV. That study's energy at a charge of −1 isn't plain r²SCAN's, whose self-interaction tends to spread a carrier. The trapped hole's energy is taken from its orbital, as calculated in the same structure without that carrier.", "At a charge of −2, its 5 nearest O (at first 1.96 to 2.28 Å away) move about 0.25 Å outwards. At a charge of −1, with one unpaired electron and 92% of the atoms' spin on two O, its 5 nearest O (at first 1.96 to 2.28 Å away) move about 0.25 Å outwards. At a charge of 0, one O atom nearby moves 1.0 Å, and then has 1 O at 1.48 Å and 1 P at 1.63 Å, while 2 other O atoms move 0.6 to 0.9 Å. At a charge of +2, one O atom nearby moves 2.9 Å, into the empty site, and then has 2 O at 1.47 Å.", "At a charge of +1, HSE06 leaves a force of 1.3 eV/Å, net of any in the perfect cell, on an atom of a localised state that misses being stable by 0.09 eV, so that state might gain up to some tenths of an eV by relaxing. With self-interaction taken out, the study in r²SCAN traps a hole 2.62 eV from the valence-band top, at a charge of −1. Methods can differ by half an eV or more on such a carrier, even on one structure.", "At a charge of +4 at least one starting structure didn't settle, or rearranged the whole cell, and is left out. At a charge of 0 or above, the vacancy's holes can bond the anions around it in many ways. So further starting structures brought those anions together, or moved one towards the empty site. The most promising new structures, if any, were also relaxed in r²SCAN, and count where it finds them clearly lower. A still lower one isn't ruled out.", "The charge −1 is stable by only 0.09 eV, which is within this method's error, so it may not be stable at all. HSE06 often makes so wide a gap too narrow, by a few tenths of an eV or, in the widest, by over 2 eV, so levels may lie further from one edge or both than is given, and one just inside the true gap may be missed."]}, "run_times": {"this_property": ["Our DFT code, r²SCAN single point (22 atoms, 36 k-points): 15 s on 4 vCPUs (AMD EPYC).", "Our DFT code, HSE06 single point with band energies (22 atoms, 24 k-points, bands at 1 k-point): 89 s on 16 vCPUs (AMD EPYC).", "Our DFT code, r²SCAN single point with band energies (22 atoms, 72 k-points, bands at 4 k-points): 10 s on 16 vCPUs (AMD EPYC).", "Our DFT code, r²SCAN DFPT Γ-point phonons, permittivity and Born charges with their ground state (22 atoms, 36 k-points, further k-points of its own for the field's response): 50 s on 16 vCPUs (AMD EPYC).", "pydefect, finite-size charge corrections, 47 runs: 2 to 4 s each on 4 vCPUs, summing to 2.2 min.", "Its runs, timed or not, include those on the perfect crystal, and the semilocal search for the defect's structures."]}}